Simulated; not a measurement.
{"formula": "BaCu2Ge", "space_group": "Pmmn", "property": "orbital make-up of the electronic states", "method": {"name": "r²SCAN, with Löwdin's projections of the states", "program": "our DFT code", "known_error": "In our tests on 61 crystals, our DFT code and VASP agreed within 0.05 eV on a centre and 1 point on a share nine times in ten, but another choice of orbitals often changes a share by 10 to 60% of itself, and typically moves a centre by 0.1 eV, or by 0.3 for an early metal's d and 0.7 for a metal's p."}, "notes": ["Our DFT code projects the states on free atoms' orbitals, made orthogonal by Löwdin's method, and our own script averages over energy, so counts and shares are approximate.", "A shell's centre is the mean energy of the middle 80% of its filled states, over all its element's atoms, and its marks are the means around their 10% and 90% points. Its count includes its share of the bonds, so a formally empty shell has one too.", "Energies are from the Fermi level, and states are counted down to −12 eV, or −17 for Ba 5p, Ge 4s and Ge 4p. A shell may have gaps between its marks, so its centre is a mean and needn't be a level. Weight in a distant band can pull a mark far out, and the centre too.", "Densities of states are of both spins, and are converged to about 5%, except beside narrow peaks and in dips. Those at the Fermi level are averaged over about 0.1 eV, so beside a steep edge they take in its tail.", "The rest of the states lies in shells that aren't named, such as most elements' outer s, or in no orbital, as between the atoms. Most metals' empty p shells aren't projected on, so their neighbours' counts and shares take in part of that weight.", "The empty d shell of Ba is projected on for the shares, and not for the counts.", "The d shell of Ba is wide enough to take in part of the neighbours' states, so its weight at the Fermi level can be too high.", "These states are calculated without spin–orbit coupling, which would split Ba 5p."], "structure": {"origin_choice": 2, "cell": {"a": 4.26, "b": 6.664, "c": 6.137}, "sites": [["Ba", "2a", 0.25, 0.25, 0.1061], ["Cu", "4e", 0.25, 0.0599, 0.5732], ["Ge", "2b", 0.25, 0.75, 0.3329]], "relaxed_in": "r²SCAN", "starting_structure": "a calculated one from the Alexandria database"}, "values": {"filled_shells": {"Ba 5p": {"electrons_per_atom": 6.0, "centre_eV": -14.22, "lower_mark_eV": -14.5, "upper_mark_eV": -13.8}, "Cu 3d": {"electrons_per_atom": 9.8, "centre_eV": -3.34, "lower_mark_eV": -4.3, "upper_mark_eV": -2.4}, "Ge 4s": {"electrons_per_atom": 1.6, "centre_eV": -8.84, "lower_mark_eV": -10.0, "upper_mark_eV": -3.5}, "Ge 4p": {"electrons_per_atom": 3.9, "centre_eV": -2.86, "lower_mark_eV": -5.6, "upper_mark_eV": -0.7}}, "states_at_the_fermi_level_per_eV_per_atom": 0.25, "mean_states_per_eV_per_atom_in_ranges_from_the_fermi_level": {"−1.5 to 0 eV": 0.42, "−0.3 to 0 eV": 0.18, "0 to 0.3 eV": 0.39, "0 to 1.5 eV": 0.56}, "shares_at_the_fermi_level_percent": {"Ba 5d": 54, "Ge 4p": 16, "Cu 3d": 10, "Ge 4s": 2, "the rest": 19}, "states_at_the_fermi_level_per_eV_per_atom_of_its_element": {"Ba 5d": 0.53, "Cu 3d": 0.05, "Ge 4s": 0.015, "Ge 4p": 0.16}}, "ground_state": {"method": "r²SCAN", "program": "our DFT code", "energy_above_hull_meV_per_atom": 60, "magnetic_order": "none"}, "notes_on_the_results": {"notes": ["Within 1.5 eV of the Fermi level the density of states, per eV and atom and averaged over about 0.1 eV, is highest (0.92) at +1.20 eV. Within 1.5 eV of the Fermi level it is lowest (0.17) at −0.15 eV."]}, "run_times": {"this_property": ["Our DFT code, r²SCAN single point with density of states, 2 runs (8 atoms, 288 k-points, 1,760-point k-mesh for the density of states): 27 to 31 s each on 16 vCPUs (AMD EPYC).", "Of these, the runs added for the analysis of the shells (methods run: r²SCAN) used 7.2 vCPU-minutes.", "Of these, the runs added for the analysis of the Fermi level (methods run: r²SCAN) used 8.3 vCPU-minutes.", "A calculation may also rest on runs that weren't added for it."]}}